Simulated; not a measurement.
{"formula": "ScAg2Zn10", "space_group": "Fmmm", "property": "Bader charges", "method": {"name": "r²SCAN, with Bader's analysis of the density", "program": "our DFT code", "known_error": "In our tests on over 100 crystals, our DFT code's and VASP's mean charges of an element differed by 0.01 e in the median, and by about 0.3 e at most, in perchlorates, where our DFT code's match a calculation with all the electrons."}, "notes": ["Sites are numbered by element in the order of the structure's list, and are given only where an element's atoms differ by 0.05 e or more.", "A Bader charge is not an oxidation state: in a salt it's usually smaller, and in an alloy it also counts how the atoms share the space.", "Our own script averages the atoms' charges, and gives any maximum of the density on a bond between two like atoms of a non-metal or metalloid to those atoms.", "Electrons between the atoms, as in an electride, count as an atom's unless the density has a maximum there."], "structure": {"cell": {"a": 5.274, "b": 12.177, "c": 12.589}, "sites": [["Sc", "4a", 0, 0, 0], ["Ag", "8d", 0.25, 0, 0.25], ["Zn", "8e", 0.25, 0.25, 0], ["Zn", "16m", 0, 0.1073, 0.3971], ["Zn", "16m", 0, 0.1797, 0.1726]], "relaxed_in": "r²SCAN", "starting_structure": "a calculated one from the Alexandria database"}, "values": {"mean_charges_e": {"Sc": 1.54, "Ag": -0.44, "Zn": -0.07}, "charges_of_unlike_sites_e": {"Zn1": -0.18, "Zn2": -0.07, "Zn3": 0.0}, "mean_basin_volumes_Å3": {"Sc": 13.1, "Ag": 17.9, "Zn": 15.3}}, "ground_state": {"method": "r²SCAN", "program": "our DFT code", "energy_above_hull_meV_per_atom": 61, "magnetic_order": "none"}, "run_times": {"this_property": ["Our DFT code, r²SCAN single point with Bader charges (13 atoms, 500 k-points): 15 s on 16 vCPUs (AMD EPYC)."]}}